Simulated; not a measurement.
{"formula": "NaNdFeWO6", "space_group": "P2_1", "property": "Bader charges", "method": {"name": "r²SCAN+U (U = 2.5 eV on Fe and 3 eV on W), with Bader's analysis of the density", "program": "our DFT code", "known_error": "In our tests on ten compounds of lanthanides with 4f in the core, our DFT code's charge on the lanthanide was 0.03 to 0.08 e higher than VASP's, and no other element's differed by more."}, "notes": ["Sites are numbered by element in the order of the structure's list, and are given only where an element's atoms differ by 0.05 e or more.", "A Bader charge is not an oxidation state: in a salt it's usually smaller, and in an alloy it also counts how the atoms share the space.", "Our own script averages the atoms' charges, and gives any maximum of the density on a bond between two like atoms of a non-metal or metalloid to those atoms.", "The values leave out spin–orbit coupling.", "The remaining notes are on the crystal's structure and ground state.", "Nd is calculated as trivalent, with its 4f electrons held in the core, so their moment and levels are left out. Its PAW file is pslibrary's, regenerated with an added f projector that was set by agreement with VASP.", "The ground state's band edges weren't searched for again with spin–orbit coupling, so its gap with that may be too wide. VASP's runs for spin–orbit coupling didn't start from the ground state's filling of the orbitals, and with a U they may have ended in others.", "In our tests on oxides, the gap in r²SCAN with a U missed measured ones by 0.5 eV on average, and was about as often too wide as too narrow.", "With spin–orbit coupling a gap in r²SCAN+U is usually too narrow, so it needn't be nearer the real one than the gap without.", "The ground state's values with spin–orbit coupling are our DFT code's without it, plus the changes that VASP finds in r²SCAN+U, since our DFT code can't add it with our PAW files that hold 4f electrons in the core.", "r²SCAN+U can choose the wrong magnetic order, or give one to a crystal that really has none."], "caution": "The crystal's structure or ground state is in some doubt; see the notes after the results.", "structure": {"cell": {"a": 5.519, "b": 5.634, "c": 7.791, "beta": 89.96}, "sites": [["Na", "2a", 0.2443, 0, 0.5005], ["Nd", "2a", 0.2613, 0.0851, 0.0003], ["Fe", "2a", 0.2495, 0.5385, 0.254], ["W", "2a", 0.2453, 0.5333, 0.7325], ["O", "2a", 0.0355, 0.215, 0.2804], ["O", "2a", 0.0741, 0.2455, 0.7169], ["O", "2a", 0.1616, 0.5104, 0.9974], ["O", "2a", 0.3342, 0.56, 0.5079], ["O", "2a", 0.4448, 0.8009, 0.8063], ["O", "2a", 0.4781, 0.8355, 0.1939]], "relaxed_in": "r²SCAN+U (U = 2.5 eV on Fe and 3 eV on W)", "starting_structure": "a calculated one from the Materials Project"}, "values": {"mean_charges_e": {"Na": 0.89, "Nd": 2.23, "Fe": 1.51, "W": 3.15, "O": -1.3}, "charges_of_unlike_sites_e": {"O1": -1.26, "O2": -1.27, "O3": -1.38, "O4": -1.23, "O5": -1.32, "O6": -1.33}, "mean_basin_volumes_Å3": {"Na": 8.3, "Nd": 15.5, "Fe": 9.4, "W": 8.6, "O": 13.2}}, "ground_state": {"method": "r²SCAN+U", "program": "our DFT code", "energy_above_hull_meV_per_atom": 0, "magnetic_order_without_4f_moments": "antiferromagnetic"}, "notes_on_the_results": {"notes": ["The remaining notes are on the crystal's structure and ground state.", "The lowest calculated mixture of competing phases rests on the fitted energy of Fe, with which that metal's compounds are usually off by 0.1 eV for each of its atoms, and seldom by over 0.3. Alloys and other metal-rich compounds of Fe are left out in r²SCAN+U, and one of them might lower the mixture."]}, "run_times": {"this_property": ["Our DFT code, r²SCAN+U single point with Bader charges (40 atoms, 80 k-points, spin-polarised): 2.7 min on 16 vCPUs (AMD EPYC)."]}}